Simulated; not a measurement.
{"formula": "InSbS3", "space_group": "C2/m", "property": "phonon spectrum", "method": {"name": "harmonic phonons by finite displacements in r²SCAN+rVV10", "program": "Our DFT code for the forces and phonopy 4.13 for the interpolation, with our own scripts for the force constants and sums", "known_error": "In our tests of r²SCAN, 11 of 136 crystals with a measured structure had an imaginary mode, and in 7 crystals whose lowest mode was at 20i to 73i cm⁻¹, VASP's lay within 9 cm⁻¹ of it."}, "notes": ["The force constants are from frozen waves at 6 distinct wavevectors, on a superlattice that is at least 7 Å across.", "The LO–TO splitting is from Born charges and ε∞ found by perturbation theory in our DFT code with r²SCAN.", "The optical frequencies at Γ are without the shift of the longitudinal modes.", "The zone's boundary is listed only where a wave doubles the cell.", "The dispersion's lines are in the reciprocal axes of the conventional cell, and run from Γ up to the wave that doubles the primitive cell. A point with * is interpolated, which is least sure for the lowest branches, and can make a real mode imaginary. At ζ = 0 the longitudinal modes have their shift for that direction. On a superlattice under 10 Å across, a low mode with * can be off by half or more, as one was in our test of HfVGe.", "A negative frequency is an imaginary one.", "Wavevectors q are in the reciprocal axes of the conventional cell.", "The values leave out spin–orbit coupling.", "The remaining notes are on the crystal's structure and ground state.", "The gap in r²SCAN+rVV10 is typically 20 to 30% too narrow, by our tests."], "caution": "Some of these results are doubtful; see the notes after them.", "values": {"has_imaginary_modes": true, "most_imaginary_frequency_cm-1": -62, "most_imaginary_at": "q = (1/2, 1/2, 0)", "highest_frequency_cm-1": 329, "optical_frequencies_at_gamma_cm-1": [-22, 48, 51, 52, 70, 75, 84, 96, 110, 133, 148, 179, 192, 203, 206, 210, 240, 249, 251, 256, 260, 277, 289, 296, 308, 308, 320], "highest_longitudinal_frequency_at_gamma_cm-1": 324, "frequencies_at_zone_boundary_cm-1": {"q = (1/2, 1/2, 0)": [-62, 44, 57, 62, 65, 85, 88, 94, 96, 98, 102, 117, 134, 137, 160, 205, 220, 221, 231, 233, 241, 242, 242, 271, 275, 293, 293, 298, 301, 314], "q = (1/2, 1/2, 1/2)": [-46, -6, 53, 53, 55, 58, 77, 81, 84, 88, 129, 136, 146, 149, 160, 175, 206, 212, 213, 221, 239, 241, 254, 280, 281, 294, 298, 300, 302, 304], "q = (0, 0, 1/2)": [-33, 23, 46, 51, 53, 63, 73, 81, 90, 94, 99, 114, 120, 127, 161, 196, 208, 217, 235, 242, 252, 253, 253, 273, 283, 283, 298, 303, 311, 319], "q = (1, 0, 0)": [-24, 19, 19, 30, 36, 48, 53, 69, 73, 82, 90, 114, 131, 151, 183, 189, 201, 206, 216, 241, 249, 251, 256, 256, 284, 293, 305, 311, 318, 323], "q = (1, 0, 1/2)": [-23, 22, 48, 51, 56, 64, 73, 74, 88, 95, 101, 105, 121, 132, 167, 200, 205, 220, 233, 238, 252, 253, 254, 270, 281, 288, 296, 304, 311, 318]}, "dispersion_cm-1": {"(ζ, 0, 0)": {"ζ = 0": [-22, 0, 0, 0, 48, 51, 52, 70, 75, 84, 96, 110, 133, 149, 181, 192, 203, 206, 214, 240, 249, 251, 256, 260, 277, 296, 307, 308, 320, 323], "ζ = 1/2*": [-23, 11, 13, 24, 40, 50, 52, 70, 74, 83, 93, 112, 132, 150, 182, 190, 202, 206, 215, 241, 249, 251, 254, 259, 280, 295, 305, 310, 319, 323], "ζ = 1": [-24, 19, 19, 30, 36, 48, 53, 69, 73, 82, 90, 114, 131, 151, 183, 189, 201, 206, 216, 241, 249, 251, 256, 256, 284, 293, 305, 311, 318, 323]}, "(0, ζ, 0)": {"ζ = 0": [-22, 0, 0, 0, 48, 52, 70, 75, 76, 84, 96, 133, 148, 179, 192, 199, 206, 210, 220, 240, 251, 256, 260, 277, 288, 289, 296, 308, 308, 320], "ζ = 1/2*": [-62, 45, 56, 63, 64, 85, 88, 94, 96, 98, 102, 117, 134, 137, 160, 205, 219, 224, 227, 235, 241, 241, 242, 271, 275, 293, 294, 298, 301, 314], "ζ = 1": [-24, 19, 19, 30, 36, 48, 53, 69, 73, 82, 90, 114, 131, 151, 183, 189, 201, 206, 216, 241, 249, 251, 256, 256, 284, 293, 305, 311, 318, 323]}, "(0, 0, ζ)": {"ζ = 0": [-22, 0, 0, 0, 48, 51, 52, 70, 75, 84, 96, 110, 133, 149, 182, 192, 203, 206, 240, 249, 251, 255, 256, 271, 277, 296, 301, 308, 318, 320], "ζ = 1/4*": [-30, 16, 27, 43, 53, 63, 66, 69, 77, 85, 95, 110, 126, 142, 171, 199, 207, 216, 234, 241, 251, 252, 260, 270, 281, 289, 297, 305, 316, 320], "ζ = 1/2": [-33, 23, 46, 51, 53, 63, 73, 81, 90, 94, 99, 114, 120, 127, 161, 196, 208, 217, 235, 242, 252, 253, 253, 273, 283, 283, 298, 303, 311, 319]}}, "density_of_states": {"bin_width_cm-1": 20, "percent_of_modes": [1, 3, 7, 10, 10, 4, 6, 4, 5, 4, 6, 7, 8, 6, 9, 9, 1], "percent_imaginary": 1.9}, "mean_frequency_cm-1": null, "zero_point_energy_meV_per_atom": null, "vibrational_entropy_J_per_K_mol_atoms": null, "isochoric_heat_capacity_J_per_K_mol_atoms": null}, "structure": {"cell": {"a": 18.943, "b": 3.984, "c": 6.471, "beta": 93.37}, "sites": [["In", "4i", 0.1053, 0, 0.0679], ["Sb", "4i", 0.4043, 0, 0.4342], ["S", "4i", 0.0165, 0, 0.7559], ["S", "4i", 0.1734, 0, 0.4185], ["S", "4i", 0.3317, 0, 0.0951]], "relaxed_in": "r²SCAN+rVV10", "starting_structure": "a calculated one from the Alexandria database"}, "ground_state": {"method": "r²SCAN+rVV10", "program": "our DFT code", "energy_above_hull_meV_per_atom": 99, "magnetic_order": "none"}, "notes_on_the_results": {"notes": ["There are imaginary modes at 6 of the 6 wavevectors that were calculated. The lowest calculated mode is 62i cm⁻¹ at q = (1/2, 1/2, 0). It has 50% of its kinetic energy on Sb and 48% on S. S moves furthest. So the crystal would distort at 0 K, unless zero-point motion prevents it. Heat can make such a structure stable, which harmonic phonons can't show.", "The sums over the modes don't count as values, since they need every mode to be real. With every imaginary mode, which is 1.9% of all, taken as a real one of the same size, the sums over the zone give a mean frequency of 174 cm⁻¹, a zero-point energy of 32.3 meV per atom, and at 298 K an entropy of 35.4 and a heat capacity of 23.2 J/(K·mol of atoms).", "The remaining notes are on the crystal's structure and ground state.", "The crystal lies 99 meV per atom above another structure of this formula, one from the Materials Project in space group Pnma."]}, "run_times": {"this_property": ["Our DFT code, r²SCAN+rVV10 single point (10 atoms, 120 k-points): 9 s on 4 vCPUs (AMD EPYC).", "Our DFT code, r²SCAN+rVV10 single point, 82 runs: from 7 s (10 atoms, 120 k-points) to 21 s (20 atoms, 60 k-points) on 16 vCPUs, summing to 19 min.", "Our DFT code, r²SCAN DFPT permittivity and Born charges with their ground state (10 atoms, 60 k-points, further k-points of its own for the field's response): 17 s on 16 vCPUs (AMD EPYC).", "phonopy, phonon spectrum and thermal properties from given force constants (10 atoms): 3 s on 4 vCPUs (AMD EPYC).", "phonopy, phonon density of states from given force constants (10 atoms): 2 s on 4 vCPUs (AMD EPYC).", "phonopy, phonon dispersion from given force constants (10 atoms): 2 s on 4 vCPUs (AMD EPYC).", "Together these used 5.2 vCPU-hours."]}}